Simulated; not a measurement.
{"formula": "GaP", "space_group": "F-43m", "property": "an insulator's gap by self-consistent GW, with excitons in the screening", "method": {"name": "QSGW with the vertex, starting from the crystal as relaxed in r²SCAN", "program": "VASP 6.6.1; our DFT code", "as_run": ["QSGW with the vertex, by VASP on top of our DFT code's G₀W₀, on the structure that r²SCAN relaxed in our DFT code, without spin–orbit coupling or phonons. Starting from HSE06, the levels and orbitals are iterated in both G and the screening, first plainly and then with the attraction between electrons and holes in the screening."], "by_quantity": ["band gap, least direct gap: QSGW with the vertex"], "in_general": "Quasiparticle self-consistent GW, with a vertex that adds the attraction between electrons and holes to its screening, and so removes most of plain QSGW's excess. A like method missed measured gaps by 0.3 eV on average over 101 crystals (Großmann and colleagues, 2025). Spin–orbit coupling and phonons, which both narrow gaps, are left out. Our DFT code calculates the first step and VASP the further cycles. Our own scripts extrapolate the first step in plane waves and k-points, add the cycles' change, corrected for their coarse mesh, and interpolate onto denser bands."}, "notes": ["QSGW with the vertex, by VASP on top of our DFT code's G₀W₀, on the structure that r²SCAN relaxed in our DFT code, without spin–orbit coupling or phonons. Starting from HSE06, the levels and orbitals are iterated in both G and the screening, first plainly and then with the attraction between electrons and holes in the screening.", "The attraction between electrons and holes makes the electrons screen more strongly, and that is what narrows the gap."], "values": {"band_gap_by_QSGW_with_the_vertex_in_eV": 2.5, "least_direct_gap_by_QSGW_with_the_vertex_in_eV": 2.9}, "structure": {"cell": {"a": 5.451}, "sites": [["Ga", "4a", 0, 0, 0], ["P", "4c", 0.25, 0.25, 0.25]], "relaxed_in": "r²SCAN", "starting_structure": "a measured one from the Crystallography Open Database"}, "notes_on_the_results": {"notes": ["Band gap by QSGW with the vertex: 2.50 eV, indirect, from Γ to a point near k = (0.88, 0, 0). The least direct gap is 2.90 eV, at Γ. Here k is in the reciprocal axes of the conventional cell.", "Between the two edge states HSE06 gives a gap of 2.24 eV, one step of GW from it gives 2.61, QSGW gives 2.69 and QSGW with the vertex gives 2.50."], "on_the_method": {"caveats": ["The vertex's step is from 27 k-points, with 9 filled bands and 41 empty ones. The numerical error is about ±0.12 eV, its largest part from the first step's extrapolations."], "uncertainty_of_the_calculation": {"band gap": "0.12 eV"}}}, "run_times": {"this_calculation": ["Our DFT code, G₀W₀@HSE06 quasiparticle energies with their ground state, 2 runs (2 atoms, 101 bands, 100 eV screening cutoff): 15 s (4×4×4 k-mesh) and 27 s (128 k-points) on 4 vCPUs (Intel Xeon).", "Our DFT code, G₀W₀@r²SCAN quasiparticle energies with their ground state, 4 runs (2 atoms, 2×2×2 k-mesh): from 2 s (101 bands, 100 eV screening cutoff) to 1.8 min (1,365 bands, 600 eV screening cutoff) on 4 vCPUs (Intel Xeon), summing to 2.8 min.", "Our DFT code, r²SCAN single point with band energies, 2 runs (2 atoms, 6×6×6 k-mesh): 1 s (bands at 9 k-points) and 1 s (bands at 3 k-points) on 4 vCPUs (Intel Xeon)."]}}